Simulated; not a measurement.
{"formula": "ZrPt5P", "space_group": "P4/mmm", "property": "plasma frequency and Fermi velocity", "method": {"name": "r²SCAN", "program": "The DFT code and BoltzTraP2 26.3.1", "known_error": "In our tests on 28 metals, its plasma frequencies missed the measured ones by 13% in the median and were mostly too high, most of all in the magnets Fe and FeSn, at 1.7 and 2.6 times the measured."}, "notes": ["BoltzTraP2 interpolated the bands from 440 irreducible k-points. The sums over the Fermi surface are at 300 K, without spin–orbit coupling. The plasma frequency is Drude's, unscreened. All electrons are taken to have one mean free path λ, which isn't calculated. Correlations that make electrons heavier are left out."], "values": {"plasma_frequency_eV": 3.25, "rms_fermi_velocity_1e5_m_per_s": 4.32, "resistivity_times_mean_free_path_1e-16_ohm_m2": 23.0, "lowest_plasma_frequency_eV": 2.91, "highest_plasma_frequency_eV": 3.41, "resistivity_times_mean_free_path_along_best_axis_1e-16_ohm_m2": 19.7, "resistivity_times_mean_free_path_along_worst_axis_1e-16_ohm_m2": 34.3}, "structure": {"cell": {"a": 3.999, "c": 6.963}, "sites": [["Zr", "1a", 0, 0, 0], ["Pt", "1c", 0.5, 0.5, 0], ["Pt", "4i", 0, 0.5, 0.2932], ["P", "1d", 0.5, 0.5, 0.5]], "relaxed_in": "r²SCAN", "starting_structure": "a calculated one, made by putting other elements into a structure from the Materials Project or the Crystallography Open Database and relaxing it with the learned potential PET-OMat"}, "ground_state": {"method": "r²SCAN", "program": "dft", "energy_above_hull_meV_per_atom": 2, "magnetic_order": "none"}, "notes_on_the_results": {"notes": ["The plasma frequency is 3.41 eV in the ab plane and 2.91 along c, with a root mean square of 3.25. On their own k-mesh, these sums have 0.35 states per eV and atom at the Fermi level.", "The resistivity times λ is 19.7 × 10⁻¹⁶ Ω m² in the ab plane and 34.3 along c, with a harmonic mean of 23.0."]}, "run_times": {"this_property": ["r²SCAN single point with band energies, 2 runs (7 atoms, 384 k-points): 13 s (bands at 75 k-points) and 17 s (bands at 192 k-points) on 4 vCPUs (AMD EPYC).", "r²SCAN single point with band energies, 3 runs (7 atoms, 384 k-points): from 10 s to 18 s (both of those: bands at 320 k-points) on 16 vCPUs (AMD EPYC), summing to 41 s.", "BoltzTraP2, band interpolation and Boltzmann transport, 3 runs (7 atoms, 5 bands): from 6 s (440 irreducible k-points) to 8 s (192 irreducible k-points) on 4 vCPUs (AMD EPYC), summing to 22 s.", "Together these used 14 vCPU-minutes."]}}